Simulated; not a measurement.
{"formula": "SnP", "space_group": "Fm-3m", "property": "optical response and colour of a metal", "method": {"name": "r²SCAN", "program": "dft", "known_error": "In our tests on 21 metals, its reflectance near 633 nm missed the measured one by 4 percentage points in the median, but by 19 to 28 in copper, TiN and AuAl₂, and in an earlier test by 38 in VN."}, "notes": ["The spectrum is that of independent particles, without local fields or spin–orbit coupling. The free electrons' damping isn't calculated, but taken as 0.1 eV. The transitions between bands are smeared by 0.1 eV, and their lifetimes, which would smooth peaks and dips, are left out.", "A reflectance is a flat surface's at normal incidence, and the colour is that of its mirror reflection in daylight. They and ε are means over polarisations. The film is free-standing and has that mean ε, and the sunlight is AM1.5G. The sphere is far smaller than the wavelength, and a value for a range is a mean over photon energy. The dip is the lowest clear local minimum from 390 to 750 nm, and its place is only rough.", "The lowest plasmon is taken as the first energy at which ε₁ rises through zero with an ε₂ under 2, or under 5 if that zero is sharp. The strongest peak of energy loss can lie far higher.", "The remaining notes are on the crystal's structure and ground state.", "A real form can lie above another if it is made at high pressure or temperature. DFT can also misrank two forms, as r²SCAN puts rutile above anatase, and hcp Co above bcc."], "caution": "The crystal's structure or ground state is in some doubt; see the notes after the results.", "values": {"unscreened_plasma_energy_of_free_electrons_eV": 8.81, "lowest_plasmon_eV": 1.54, "interband_onset_eV": 1.47, "width_of_clear_window_above_plasmon_eV": 0.0, "reflectance_percent": {"450 nm": 71, "550 nm": 69, "633 nm": 60, "650 nm": 58}, "permittivity_at_633_nm": {"ε1": 17, "ε2": 38}, "dip_in_reflectance": {"wavelength_nm": 510, "reflectance_percent": 65}, "interband_ε2": {"0.5 eV": 0.0, "0.75 eV": 0.0, "1 eV": 0.0, "1.25 eV": 0.03, "1.5 eV": 1.3, "2 eV": 40, "3 eV": 21, "5 eV": 4.6}, "colour_CIELAB": {"L*": 85, "a*": -2, "b*": -3, "C*": 4}, "sunlight_absorbed_by_an_opaque_piece_percent": 29, "daylight_through_a_10_nm_film_percent": 9, "absorption_of_a_small_sphere_in_water_um2_per_um3": {"400 to 700 nm": 7.5, "700 to 1350 nm": 6.9}, "mean_interband_ε2_from_800_to_2500_nm": 0.18}, "structure": {"cell": {"a": 5.552}, "sites": [["Sn", "4a", 0, 0, 0], ["P", "4b", 0.5, 0.5, 0.5]], "relaxed_in": "r²SCAN", "starting_structure": "a calculated one from the Materials Project"}, "ground_state": {"method": "r²SCAN", "program": "dft", "energy_above_hull_meV_per_atom": 56, "magnetic_order": "none"}, "notes_on_the_results": {"notes": ["With the transitions between bands, the lowest plasmon lies at 1.54 eV, where the mean ε₁ rises through zero and ε₂, with the free electrons' part, is 3.8. With such a loss a zero counts only if its width is under a fifth of its energy, and this one's width is 0.09 eV, which depends on the assumed damping.", "Up to 8 eV, the mean ε₂ of the transitions between bands has local peaks of 45 at 2.1 eV, 5.7 at 5.4 eV and 5.2 at 6.8 eV. It first reaches 1 at 1.47 eV. It is over 1 at the plasmon, so no clear window, in which it would stay under 1, opens there.", "Between 0.5 and 5 eV, a small sphere of it in water absorbs with its most prominent peak at 1.50 eV, where its cross-section for each volume is 45 μm² per μm³ and ε is −3.5 + 3.5i. By 5 eV that cross-section has risen further, to 116. The sphere's plasmon needs ε₁ near −3.5 and a small ε₂.", "The remaining notes are on the crystal's structure and ground state.", "The crystal lies 56 meV per atom above another structure of this formula, one from our own calculations in space group P-3."]}, "run_times": {"this_property": ["r²SCAN single point with independent-particle optics (2 atoms, 11×11×11 k-mesh, 13 empty bands): 15 s on 4 vCPUs (AMD EPYC)."]}}